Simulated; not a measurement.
{"formula": "Ba5Ag2F12", "space_group": "C2/m", "property": "spin–orbit splittings at the band edges", "method": {"name": "r²SCAN with spin–orbit coupling", "program": "dft", "known_error": "In our tests on 11 semiconductors with no atom heavier than tellurium, r²SCAN's split-off energies were typically 5% under the measured ones (in Carrier and Wei, arXiv:cond-mat/0403409), while its gaps are usually too narrow, and its spin splittings have had only one test against measurement (Sakano et al., arXiv:1205.3005)."}, "notes": ["The bands, and so the gap, were made self-consistent with spin–orbit coupling, with no atom moved.", "The crystal has an inversion, which with time reversal keeps every level twofold, so no band's spins are split.", "The remaining notes are on the crystal's structure and ground state.", "r²SCAN puts Cu's and Ag's filled d levels too high, so such a compound's gap is typically 1 to 2 eV too narrow, and can close."], "structure": {"cell": {"a": 13.906, "b": 6.626, "c": 8.566, "beta": 106.61}, "sites": [["Ag", "4g", 0, 0.2127, 0], ["Ba", "2c", 0, 0, 0.5], ["Ba", "4i", 0.3029, 0, 0.1599], ["Ba", "4i", 0.3223, 0, 0.6556], ["F", "4i", 0.06, 0, 0.2462], ["F", "4i", 0.492, 0, 0.2121], ["F", "8j", 0.1598, 0.2469, 0.5835], ["F", "8j", 0.1735, 0.2858, 0.0849]], "relaxed_in": "r²SCAN", "starting_structure": "a calculated one from the Alexandria database"}, "values": {"r²SCAN_gap_without_the_coupling_eV": 3.16, "r²SCAN_gap_with_the_coupling_eV": 3.1, "valence_top_at": "Γ", "conduction_bottom_at": "Γ", "valence_spin_splitting_meV": 0, "valence_spin_splitting_coefficient_α_eV_Å": 0, "conduction_spin_splitting_meV": 0, "conduction_spin_splitting_coefficient_α_eV_Å": 0}, "ground_state": {"method": "r²SCAN", "program": "dft", "energy_above_hull_meV_per_atom": 97, "magnetic_order": "none"}, "notes_on_the_results": {"notes": ["Without the coupling, neither edge is a threefold level that lies clear of the other bands, so no split-off energy is given."]}, "run_times": {"this_property": ["r²SCAN+SOC single point with band energies (19 atoms, 30 k-points, with a search for the band edges over many further k-points): 29 s on 16 vCPUs (AMD EPYC)."]}}